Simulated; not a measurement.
{"formula": "Pd4Pt2B", "space_group": "Fddd", "property": "plasma frequency and Fermi velocity", "method": {"name": "r²SCAN", "program": "The DFT code and BoltzTraP2 26.3.1", "known_error": "In our tests on 28 metals, its plasma frequencies missed the measured ones by 13% in the median and were mostly too high, most of all in the magnets Fe and FeSn, at 1.7 and 2.6 times the measured."}, "notes": ["The sums over the Fermi surface are at 300 K, without spin–orbit coupling. The plasma frequency is Drude's, unscreened. All electrons are taken to have one mean free path λ, which isn't calculated. Correlations that make electrons heavier are left out."], "caution": "Some of these results are doubtful; see the notes after them.", "structure": {"origin_choice": 2, "cell": {"a": 5.764, "b": 7.993, "c": 17.169}, "sites": [["Pd", "32h", 0.1173, 0.3745, 0.9602], ["Pt", "16f", 0.125, 0.3797, 0.125], ["B", "8a", 0.125, 0.125, 0.125]], "relaxed_in": "r²SCAN", "starting_structure": "a calculated one, made by putting other elements into a structure from the Materials Project or the Crystallography Open Database and relaxing it with the learned potential PET-OMat"}, "values": {"plasma_frequency_eV": 5.05, "rms_fermi_velocity_1e5_m_per_s": 4.06, "resistivity_times_mean_free_path_1e-16_ohm_m2": 9.67, "lowest_plasma_frequency_eV": 4.97, "highest_plasma_frequency_eV": 5.14, "resistivity_times_mean_free_path_along_best_axis_1e-16_ohm_m2": 9.13, "resistivity_times_mean_free_path_along_worst_axis_1e-16_ohm_m2": 10.0}, "ground_state": {"method": "r²SCAN", "program": "dft", "energy_above_hull_meV_per_atom": 3, "magnetic_order": "none"}, "notes_on_the_results": {"notes": ["The plasma frequency is 5.14 eV along c, 5.05 along a and 4.97 along b, with a root mean square of 5.05. On their own k-mesh, these sums have 0.84 states per eV and atom at the Fermi level.", "The resistivity times λ is 9.13 × 10⁻¹⁶ Ω m² along a, 9.94 along b and 10.0 along c, with a harmonic mean of 9.67.", "A check of the slopes at some points suggests that the interpolation makes the plasma frequency about 5% too low."]}, "run_times": {"this_property": ["r²SCAN single point with band energies, 30 runs (14 atoms, 256 k-points): from 12 s (bands at 77 k-points) to 49 s (bands at 680 k-points) on 16 vCPUs (AMD EPYC), summing to 17 min.", "BoltzTraP2, band interpolation and Boltzmann transport, 4 runs (14 atoms): from 13 s (12 bands, 77 irreducible k-points) to 25 s (13 bands, 1,272 irreducible k-points) on 4 vCPUs (Intel Xeon), summing to 71 s.", "BoltzTraP2, band interpolation and Boltzmann transport, 2 runs (14 atoms, 13 bands): 53 s (3,449 irreducible k-points) and 11 min (10,205 irreducible k-points) on 32 vCPUs (AMD EPYC).", "Together these used 11 vCPU-hours."]}}